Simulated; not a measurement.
{"material": "Fm-3m TiN(100) on Fm-3m TaN(100)", "family": "joints between two conductors", "design": {"substrate": "TaN Fm-3m", "film": "TiN", "fit": 1}, "method": "One abrupt interface between two stoichiometric slabs in vacuum, at 0 K, with the film strained to the substrate. Indices are on the axes of each space group's standard setting. Each crystal was relaxed beforehand in r²SCAN+rVV10 in VASP. The learned potential PET-MAD ranked its faces and endings, and with D3 chose the arrangement, and but for magnetic metals and some other magnets set the film's thinning and inner displacements and each slab's far face, which DFT holds as they are. r²SCAN+rVV10 in our DFT code (PAW, 480 eV, dipole correction) relaxed up to 6 Å on each side of the interface, and the same atoms of each slab alone, for up to three pairs of endings. The values are those of the pair with the highest work of separation less the cost of its two cuts, which is the potential's less what the bare slabs gain in DFT.", "check_against_measurements": {"summary": "The works were compared with published values for 30 pairs. The 6 pairs of solid elements, whose values rest on estimated surface energies, were 0.27 J/m² off (root mean square), but the 24 of a metal on a carbide, nitride or boride, mostly measured as liquid drops and then raised by 28% (the median by which the solid metals' calculated surface energies exceed their liquids' measured surface tensions), were 1.3 J/m² too high on average, and their differences hardly beat predicting none (1.15 against 1.26 J/m²). The work functions of 41 faces, nearly all of elements, were 0.31 eV off, and 0.11 eV too low on average. Works between other compounds, and the distance, are unchecked. About a fifth of the library was added after this comparison: most of its magnets, ordered alloys and semimetals, every crystal of over 24 atoms, and those with Pr, Nd or a noble gas.", "properties": {"work of separation": {"bar": "missed, with an error in a change of 1.18 J/m², against a bar of 0.45 and 1.44 for predicting no change", "least_change_taken_as_resolved": "1.45 J/m²"}, "contact potential": {"bar": "missed, with an error in a change of 0.41 eV, against a bar of 0.30 and 0.82 for predicting no change", "least_change_taken_as_resolved": "0.45 eV"}}}, "warnings": ["Nothing tests how far the two crystals would react in time, or whether this interface could be grown. Other faces, endings or oxygen contents can give very different values."], "caution": "Some of these results are doubtful; see the notes after them.", "substrate": {"formula": "TaN", "space_group": "Fm-3m", "lattice_lengths_A": [4.389, 4.389, 4.389], "face": "(100)", "cells_in_the_ending": 1, "outer_planes_before_relaxing": "TaN, TaN at 2.2 Å", "on_the_relaxed_bare_face": "each element's outermost atom lies at a depth of 0.0 Å for N and 0.4 Å for Ta", "bare_work_function_eV": 3.12}, "film": {"formula": "TiN", "space_group": "Fm-3m", "lattice_lengths_A": [4.233, 4.233, 4.233], "face": "(100)", "cells_in_the_ending": 1, "outer_planes_before_relaxing": "TiN, TiN at 2.1 Å", "on_the_relaxed_bare_face": "each element's outermost atom lies at a depth of 0.0 Å for N and 0.1 Å for Ti", "note": "The lattice lengths are the unstrained crystal's, and the bare levels the strained film's.", "bare_work_function_eV": 2.96}, "fit": "1 cell of TiN(100) on 1 of TaN(100), with [01-1] along [011], in 9.6 Å² and 24 atoms; the film is strained by +3.7% and +3.7% in the plane and −1.3% along its normal", "values": {"work_of_separation_J_per_m2": 3.69, "shortest_distance_across_A": 2.12, "contact_potential_eV": -0.16}, "standard_errors": {}, "definitions": {"work_of_separation_J_per_m2": "The energy to part the interface into two relaxed slabs, with the film still strained.", "shortest_distance_across_A": "The shortest distance between an atom of the substrate and one of the film.", "contact_potential_eV": "The film's work function less the substrate's, on the bare faces that join."}, "search": ["the learned potential PET-MAD, with D3's dispersion, relaxed 32 placings, and has a work of separation of 3.49 J/m² for this one", "TaN ends, before relaxing and in one cell of its face, in TaN, TaN at 2.2 Å", "TiN ends, before relaxing and in one cell of its face, in TiN, TiN at 2.1 Å"], "other_endings": [], "bonding": "shortest distance across 2.12 Å (Ti–N, the film's atom first); contacts within 1.17 times their covalent radii and 0.7 Å of both atoms' shortest: Ti–N 10.4 per nm² at 2.12 Å, N–Ta 10.4 per nm² at 2.17 Å", "structure": {"cell_A": [[3.103, 0.0, 0.0], [0.0, 3.103, 0.0], [0.0, 0.0, 38.4]], "symbols": "Ta N Ta N Ta N Ta N Ta N Ta N Ti N Ti N Ti N Ti N Ti N Ti N", "substrate_atoms": 12, "positions_from_the_learned_potential_A": [[1.27, 1.45, 7.6], [2.83, 3.0, 7.23], [2.87, 3.02, 9.52], [1.31, 1.48, 9.77], [1.26, 1.46, 11.99], [2.8, 3.01, 11.78], [2.9, 3.06, 13.98], [1.35, 1.51, 14.27], [1.33, 1.5, 16.5], [2.88, 3.06, 16.2], [2.95, 3.04, 18.51], [1.41, 1.49, 18.69], [2.97, 3.04, 31.02], [1.42, 1.49, 31.17], [1.41, 1.49, 29.05], [2.97, 3.04, 29.07], [2.96, 3.04, 26.99], [1.41, 1.49, 26.97], [1.41, 1.49, 24.89], [2.96, 3.04, 24.9], [2.96, 3.04, 22.81], [1.41, 1.49, 22.82], [1.41, 1.49, 20.79], [2.96, 3.04, 20.68]], "relaxed_positions_A": [[1.27, 1.45, 7.6], [2.83, 3.0, 7.23], [2.87, 3.02, 9.52], [1.31, 1.48, 9.77], [1.26, 1.46, 11.99], [2.8, 3.01, 11.78], [3.1, 3.23, 13.95], [1.54, 1.67, 14.26], [1.44, 1.58, 16.48], [3.01, 3.14, 16.21], [3.07, 3.16, 18.52], [1.52, 1.61, 18.68], [3.04, 3.13, 31.0], [1.49, 1.58, 31.15], [1.49, 1.57, 29.03], [3.04, 3.13, 29.05], [3.04, 3.13, 26.97], [1.49, 1.58, 26.95], [1.49, 1.58, 24.87], [3.04, 3.13, 24.9], [3.05, 3.14, 22.83], [1.49, 1.58, 22.81], [1.5, 1.59, 20.79], [3.06, 3.15, 20.69]], "largest_force_eV_per_A": 0.026}, "notes_on_the_results": {"warnings": ["In the joined cell, through much of the slab of TaN, some distances between neighbours have changed by about 0.3 Å beyond any strain, so it may no longer have the structure that is named."]}, "run_times": ["structure search with the learned potential PET-MAD and D3 (24 atoms): 82 s on 16 vCPUs (AMD EPYC).", "r²SCAN+rVV10 relaxation of a slab in our DFT code, 3 runs (12 to 24 atoms): 18 to 68 s each on 16 vCPUs (AMD EPYC, Intel Xeon).", "r²SCAN+rVV10 single point of a slab in our DFT code, 3 runs (12 to 24 atoms): 11 to 23 s each on 16 vCPUs (AMD EPYC, Intel Xeon)."]}